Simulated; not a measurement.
{"property": "how strain changes a point defect's energies", "host": "B2 RuAl", "formula": "RuAl", "defect": "Mg on a site of Ru", "symbol": "Mg_Ru", "method": "Plane-wave PAW DFT, in a supercell of 128 sites with 6×6×6 k-points, Methfessel–Paxton smearing of 0.2 eV and the defect's own symmetry, at 0 K and without vibrations, dispersion or spin–orbit coupling. It started on that site and was rattled and relaxed, and no other site was searched. PBEsol relaxed the atoms to 0.005 eV/Å without strain, and to 0.01 at each strain of the series. r²SCAN and RPBE each moved the atoms again, without strain. Each method has its own lattice and elastic constants, and its cutoff's middle is 390 eV in PBEsol, 450 eV in r²SCAN and 390 eV in RPBE. Each relaxed cell was searched for lower electronic states of that symmetry. A strained one starts from the unstrained structure and magnetic order, so another form may come lower under strain. Dipoles come from the stress less the perfect supercell's, averaged over the defect's own symmetry.", "known_error": "On about 4×4×4 k-points the main method (PBEsol, or RPBE in Fe, Co and Ni) missed 63 measured volumes of solutes and vacancies in elemental metals by just over 25% of their mean size on average, with every clear sign right, which narrowly fails a mark that was set beforehand. It was worst in iron and for both vacancies that were checked, whose contractions came out about twice the measured ones. No compound was checked. The series' departures from straight lines depend on the k-mesh, and are unsure.", "definitions": "Strain and stress are positive in tension. The conventional cell's a lies along x and its b in the plane of x and y, and tensors are listed as xx, yy, zz, yz, xz and xy. The elastic dipole is minus the formation energy's slope in the strain, with the atoms' chemical potentials fixed. The relaxation volume is that energy's slope in the pressure, where 1 Å³ is 6.24 meV/GPa. It's the crystal's change of volume at a fixed number of sites. An atom's listed neighbours are only its nearest, and may leave out bonds that are over about a tenth longer. Under biaxial strain the crystal is a film on the named plane with a free face, and under uniaxial stress a bar along the named direction with free sides, both by linear elasticity.", "notes": [], "host_crystal": {"space_group": "Pm-3m", "a_b_c_Å": {"PBEsol": [2.976, 2.976, 2.976], "r²SCAN": [2.983, 2.983, 2.983], "RPBE": [3.021, 3.021, 3.021]}, "volume_per_atom_Å3": {"PBEsol": 13.18, "r²SCAN": 13.27, "RPBE": 13.79}, "bulk_modulus_GPa": {"PBEsol": 219, "r²SCAN": 221, "RPBE": 194}, "elastic_constants_in_PBEsol_GPa": {"C11": 337, "C12": 160, "C44": 136}}, "structure_in_PBEsol": {"point_group_within_0.04_Å": "m-3m", "in_words": "One Mg has 8 Al at 2.73 Å and 6 Ru at 2.91 Å, and lies on a site of Ru, which in the perfect crystal has 8 neighbours at a mean 2.58 Å.", "nearest_atoms_Å": ["Mg 0.00 0.00 0.00", "Al 1.57 1.57 1.57", "Al -1.57 1.57 1.57", "Al 1.57 1.57 -1.57", "Al -1.57 1.57 -1.57", "Al -1.57 -1.57 1.57", "Al 1.57 -1.57 1.57", "Al -1.57 -1.57 -1.57", "Al 1.57 -1.57 -1.57", "Ru 0.00 0.00 2.91", "Ru 2.91 0.00 0.00", "Ru -2.91 0.00 0.00", "Ru 0.00 0.00 -2.91", "Ru 0.00 2.91 0.00", "Ru 0.00 -2.91 0.00"]}, "Bader_charges_and_volumes_in_PBEsol": "Mg +1.50 e and 5.5 Å³; the perfect host's Al +1.95 e and 5.3 Å³; the perfect host's Ru -1.95 e and 21.1 Å³", "elastic_dipole_eV": {"PBEsol": [7.9, 7.9, 7.9, 0.0, 0.0, 0.0], "r²SCAN": [8.0, 8.0, 8.0, 0.0, 0.0, 0.0], "RPBE": [7.5, 7.5, 7.5, 0.0, 0.0, 0.0]}, "relaxation_volume_Å3": {"PBEsol": 5.8, "r²SCAN": 5.8, "RPBE": 6.2}, "slopes_of_the_formation_energy": {"meV_per_%_of_biaxial_strain": {"(0 0 1)": {"PBEsol": -83, "r²SCAN": -86, "RPBE": -80}}, "meV_per_%_of_strain_under_uniaxial_stress": {"[1 0 0]": {"PBEsol": -28, "r²SCAN": -30, "RPBE": -27}}}, "agreement_of_the_methods": "Each of the defect's volumes and slopes has 3 methods. Of the 3 that aren't close to zero, they agree on every sign, and their range is a median 7% of the largest size.", "series_in_PBEsol": {"hydrostatic_pressure": {"volume_change_%": [-1.5, 0.0, 1.5], "pressure_GPa": [3.41, 0.0, -3.17], "defect": {"change_in_formation_energy_meV": [117, 0, -120], "mean_distance_from_Mg_to_its_8_nearest_Al_Å": [2.708, 2.726, 2.744]}}, "biaxial_strain_on_(0 0 1)": {"strain_%": [-2.0, -1.0, 0.0, 1.0, 2.0], "stress_GPa": [-7.35, -3.56, 0.0, 3.35, 6.53], "volume_change_per_unit_strain": 1.05, "defect": {"change_in_formation_energy_meV": [149, 79, 0, -86, -174], "mean_distance_from_Mg_to_its_8_nearest_Al_Å": [2.7, 2.713, 2.726, 2.739, 2.753]}}, "uniaxial_stress_along_[1 0 0]": {"strain_%": [-1.0, 0.0, 1.0], "stress_GPa": [-2.4, 0.0, 2.28], "volume_change_per_unit_strain": 0.36, "defect": {"change_in_formation_energy_meV": [27, 0, -30], "mean_distance_from_Mg_to_its_8_nearest_Al_Å": [2.722, 2.726, 2.731]}}}, "run_times": ["PBEsol relaxation, in the DFT code (128 atoms): 92 s on 32 vCPUs (Intel Xeon).", "PBEsol relaxation and search for lower states of the perfect supercell, in the DFT code (128 atoms): 69 s on 32 vCPUs (AMD EPYC).", "PBEsol relaxation and search for lower states, in the DFT code (128 atoms): 369 s on 32 vCPUs (Intel Xeon).", "PBEsol relaxations and searches for lower states under strain of the perfect supercell, in the DFT code, 3 runs (128 atoms): 167 to 805 s each on 32 vCPUs (AMD EPYC).", "PBEsol relaxations and searches for lower states under strain, in the DFT code, 3 runs (128 atoms): 646 to 1,727 s each on 32 vCPUs (AMD EPYC, Intel Xeon).", "r²SCAN relaxation and search for lower states of the perfect supercell, in the DFT code (128 atoms): 114 s on 32 vCPUs (AMD EPYC).", "r²SCAN relaxation and search for lower states, in the DFT code (128 atoms): 462 s on 32 vCPUs (AMD EPYC).", "RPBE relaxation and search for lower states of the perfect supercell, in the DFT code (128 atoms): 80 s on 32 vCPUs (AMD EPYC).", "RPBE relaxation and search for lower states, in the DFT code (128 atoms): 384 s on 32 vCPUs (AMD EPYC)."]}